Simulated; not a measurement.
{"formula": "Mg4RhPtGe2", "space_group": "P-6m2", "property": "Bader charges", "method": {"name": "r²SCAN, with Bader's analysis of the density", "program": "our DFT code", "known_error": "In our tests on over 100 crystals, our DFT code's and VASP's mean charges of an element differed by 0.01 e in the median, and by about 0.3 e at most, in perchlorates, where our DFT code's match a calculation with all the electrons."}, "notes": ["Sites are numbered by element in the order of the structure's list, and are given only where an element's atoms differ by 0.05 e or more.", "A Bader charge is not an oxidation state: in a salt it's usually smaller, and in an alloy it also counts how the atoms share the space.", "Our own script averages the atoms' charges, and gives any maximum of the density on a bond between two like atoms of a non-metal or metalloid to those atoms.", "Electrons between the atoms, as in an electride, count as an atom's unless the density has a maximum there.", "The values leave out spin–orbit coupling."], "values": {"mean_charges_e": {"Mg": 1.55, "Rh": -2.62, "Pt": -2.67, "Ge": -0.46}, "charges_of_unlike_sites_e": {"Ge1": -0.62, "Ge2": -0.29}, "mean_basin_volumes_Å3": {"Mg": 6.5, "Rh": 33.9, "Pt": 34.8, "Ge": 22.4}}, "structure": {"cell": {"a": 4.321, "c": 8.624}, "sites": [["Mg", "2g", 0, 0, 0.3303], ["Mg", "2h", "1/3", "2/3", 0.1629], ["Rh", "1a", 0, 0, 0], ["Pt", "1d", "1/3", "2/3", 0.5], ["Ge", "1e", "2/3", "1/3", 0], ["Ge", "1f", "2/3", "1/3", 0.5]], "relaxed_in": "r²SCAN", "starting_structure": "a calculated one from the Open Quantum Materials Database"}, "ground_state": {"method": "r²SCAN", "program": "our DFT code", "energy_above_hull_meV_per_atom": 12, "magnetic_order": "none"}, "run_times": {"this_property": ["Our DFT code, r²SCAN single point with Bader charges (8 atoms, 864 k-points): 20 s on 4 vCPUs (AMD EPYC)."]}}